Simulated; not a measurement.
{"formula": "BaCaAsH", "space_group": "P6_3mc", "property": "orbital make-up of the electronic states", "method": {"name": "r²SCAN+rVV10, with Löwdin's projections of the states", "program": "our DFT code", "known_error": "In our tests on 61 crystals, our DFT code and VASP agreed within 0.05 eV on a centre and 1 point on a share nine times in ten, but another choice of orbitals often changes a share by 10 to 60% of itself, and typically moves a centre by 0.1 eV, or by 0.3 for an early metal's d and 0.7 for a metal's p."}, "notes": ["Our DFT code projects the states on free atoms' orbitals, made orthogonal by Löwdin's method, and our own script averages over energy, so counts and shares are approximate.", "A shell's centre is the mean energy of the middle 80% of its filled states, over all its element's atoms, and its marks are the means around their 10% and 90% points. Its count includes its share of the bonds, so a formally empty shell has one too.", "Energies are from the valence-band top, and states are counted down to −12 eV, or −17 for Ba 5p, As 4s and As 4p. A shell may have gaps between its marks, so its centre is a mean and needn't be a level. Weight in a distant band can pull a mark far out, and the centre too.", "The shares of the highest filled and the lowest empty state are means over any states that are degenerate with them. Those within 0.3 eV can differ, since a flatter band nearby can outweigh that state.", "The rest of the states lies in shells that aren't named, such as most elements' outer s, or in no orbital, as between the atoms. Most metals' empty p shells aren't projected on, so their neighbours' counts and shares take in part of that weight.", "The empty d shells of Ba and Ca are projected on for the shares, and not for the counts.", "The d shells of Ba and Ca are wide enough to take in part of the neighbours' states, so their weight in the filled states can be too high.", "These states are calculated without spin–orbit coupling, which would split Ba 5p.", "The remaining notes are on the crystal's structure and ground state.", "The gap in r²SCAN+rVV10 is typically 20 to 30% too narrow, by our tests."], "structure": {"cell": {"a": 4.846, "c": 10.98}, "sites": [["Ba", "2b", "1/3", "2/3", 0], ["Ca", "2a", 0, 0, 0.2447], ["As", "2b", "1/3", "2/3", 0.6844], ["H", "2a", 0, 0, 0.4522]], "relaxed_in": "r²SCAN+rVV10", "starting_structure": "a calculated one from the Alexandria database"}, "values": {"filled_shells": {"Ba 5p": {"electrons_per_atom": 6.0, "centre_eV": -12.64, "lower_mark_eV": -12.8, "upper_mark_eV": -12.5}, "As 4s": {"electrons_per_atom": 1.8, "centre_eV": -8.59, "lower_mark_eV": -8.8, "upper_mark_eV": -8.5}, "As 4p": {"electrons_per_atom": 5.0, "centre_eV": -0.49, "lower_mark_eV": -1.2, "upper_mark_eV": -0.1}, "H 1s": {"electrons_per_atom": 1.6, "centre_eV": -2.35, "lower_mark_eV": -2.8, "upper_mark_eV": -0.9}}, "shares_within_0.3_eV_of_the_valence_band_top_percent": {"As 4p": 74, "Ba 5d": 9, "Ca 3d": 9, "H 1s": 2, "the rest": 4}, "shares_within_0.3_eV_of_the_conduction_band_bottom_percent": {"Ba 5d": 62, "Ca 3d": 26, "As 4p": 3, "H 1s": 1, "the rest": 7}, "shares_of_the_highest_filled_state_percent": {"As 4p": 73, "Ca 3d": 10, "Ba 5d": 7, "H 1s": 6, "the rest": 4}, "shares_of_the_lowest_empty_state_percent": {"Ba 5d": 75, "Ca 3d": 15, "As 4p": 3, "H 1s": 2, "the rest": 5}}, "ground_state": {"method": "r²SCAN+rVV10", "program": "our DFT code", "energy_above_hull_meV_per_atom": 40, "magnetic_order": "none"}, "notes_on_the_results": {"notes": ["The highest energy at which Ba 5p holds most of the states is −12.50 eV, and the next band begins 3.55 eV above that."]}, "run_times": {"this_property": ["Our DFT code, r²SCAN+rVV10 single point with density of states, 2 runs (8 atoms, 108 k-points, 845-point k-mesh for the density of states): 16 to 17 s each on 16 vCPUs (Intel Xeon).", "Of these, the runs added for the analysis of the shells (methods run: r²SCAN+rVV10) used 4.5 vCPU-minutes.", "Of these, the runs added for the analysis of the band edges (methods run: r²SCAN+rVV10) used 4.3 vCPU-minutes.", "A calculation may also rest on runs that weren't added for it."]}}